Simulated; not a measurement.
{"formula": "NbB2", "space_group": "P6/mmm", "property": "relaxed structure and ground state", "method": {"name": "PBE0", "program": "dft", "in_general": "The crystal is relaxed with density functional theory in a plane-wave PAW code, using PBE0, a hybrid functional with a quarter of exact exchange, with spin. DFT starts from a learned potential's guess (PET-MAD or PET-OMat) where that lies near the starting structure, and from the starting structure too where the guess goes far. A few collinear magnetic orders are tried wherever a moment survives, and the relaxation keeps the starting symmetry unless such an order lowers it. All this is at 0 K, for perfectly ordered crystals, without zero-point energy, spin–orbit coupling, a Hubbard U or long-range dispersion forces. Here r²SCAN relaxes each crystal first and searches its magnetic orders. PBE0 then relaxes it again on a coarser k-mesh, and its energy is corrected to the usual mesh by the change that r²SCAN shows between the two. In HSE06, where we tested it, that leaves an error of about 2 meV per atom in an insulator, and up to 20 in a metal. Where both functionals give a crystal no moments and a gap of over 0.15 eV, and r²SCAN shows that the coarser mesh displaces its structure, that is corrected in the same way."}, "notes": ["PBE0 began from r²SCAN's result, and ran on a coarser k-mesh. Its energy is corrected to the usual mesh by the change that r²SCAN shows between the two, which in a metal leaves it uncertain by 5 to 20 meV per atom."], "structure": {"cell": {"a": 3.098, "c": 3.284}, "sites": [["Nb", "1a", 0, 0, 0], ["B", "2d", "1/3", "2/3", 0.5]], "relaxed_in": "PBE0", "starting_structure": "a calculated one from the Materials Project", "before_relaxation": {"space_group": "P6/mmm", "cell": {"a": 3.111, "c": 3.345}, "sites": [["Nb", "1a", 0, 0, 0], ["B", "2d", "1/3", "2/3", 0.5]]}}, "values": {"volume_Å3_per_atom": 9.1, "density_g_per_cm3": 6.97, "formation_energy_eV_per_atom": -0.812, "band_gap_eV": 0.0, "magnetic_order": "none"}, "notes_on_the_results": {"notes": ["Relaxed NbB₂: space group P6/mmm, 3 atoms in the primitive cell, 9.10 Å³ per atom, 6.97 g/cm³", "Neighbours: Nb has 12 B at 2.43 Å and 8 Nb (6 at 3.10 and 2 at 3.28 Å). B has 3 B at 1.79 Å and 6 Nb at 2.43 Å.", "Formation energy: −0.812 eV per atom, from bcc Nb (space group Im-3m) and α-rhombohedral B (space group R-3m).", "Magnetism: no moments. No lower state with moments came from a search in r²SCAN, or from a start with high spins in PBE0.", "r²SCAN had relaxed the crystal to 9.23 Å³ per atom.", "Band gap (PBE0): none, so it is a metal."]}, "run_times": {"this_calculation": ["r²SCAN single point, 6 runs (3 atoms): from 2 s (11×11×11 k-mesh, light settings) to 4 s (8,820 k-points) on 4 vCPUs (AMD EPYC), summing to 18 s.", "r²SCAN relaxation, 2 runs (3 atoms, 6 steps): 4 s (1,584 k-points) and 8 s (8,820 k-points) on 4 vCPUs (AMD EPYC).", "PBE0 single point, 3 runs (3 atoms, 10×10×10 k-mesh): from 13 s to 5.3 min (spin-polarised) on 16 vCPUs, summing to 6.0 min.", "PBE0 relaxation (3 atoms, 10×10×10 k-mesh, 5 steps): 69 s on 16 vCPUs (Intel Xeon).", "Together these used 1.9 vCPU-hours."]}}